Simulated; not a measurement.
{"formula": "CsTmZnSe3", "space_group": "Cmcm", "property": "effective masses", "method": {"name": "r²SCAN+rVV10 without spin–orbit coupling or phonons, as the bare bands' conductivity masses, averaged over each edge's carriers at 300 K", "program": "Our DFT code and BoltzTraP2 26.3.1", "known_error": "We have no test with 4f electrons in the core, and in our tests against HSE06 with spin–orbit coupling, r²SCAN's mean masses were 8% off for the electrons of 12 semiconductors and 13% off for the holes of nine, which were mostly too light."}, "notes": ["A carrier's mass is the harmonic mean over directions.", "The distance to the next band is the least at one k-point, among the states within 0.1 eV of the edge.", "Real 4f levels, which are left out, can lie within the gap, and then take the place of a band edge.", "Coordinates of k are in the reciprocal axes of the conventional cell.", "The remaining notes are on the crystal's structure and ground state.", "Tm is calculated as trivalent, with its 4f electrons held in the core, so their moment and levels are left out. Its PAW file is pslibrary's, regenerated with an added f projector that was set by agreement with VASP.", "Tm's empty 4f level may really lie below the conduction band, and narrow the gap.", "The gap in r²SCAN+rVV10 is usually too narrow, unless a real 4f level lies inside it."], "values": {"electron_mass_mₑ": 0.56, "electron_masses_by_direction_mₑ": {"along a": 0.24, "along c": 1.3, "along b": 2.1}, "electron_density_of_states_mass_mₑ": 0.83, "effective_density_of_conduction_states_at_300_K_per_cm3": 1.9e+19, "conduction_bottom_at": "zone-boundary point k = (0, 1, 0)", "distance_to_the_next_conduction_band_eV": 0.28, "hole_mass_mₑ": 0.64, "hole_masses_by_direction_mₑ": {"along a": 0.26, "along c": 1.8, "along b": 4.7}, "hole_density_of_states_mass_mₑ": 1.1, "effective_density_of_valence_states_at_300_K_per_cm3": 3e+19, "valence_top_at": "Γ", "distance_to_the_next_valence_band_eV": 0.08}, "structure": {"cell": {"a": 4.08, "b": 15.806, "c": 10.761}, "sites": [["Cs", "4c", 0, 0.2583, 0.25], ["Tm", "4a", 0, 0, 0], ["Zn", "4c", 0, 0.5407, 0.25], ["Se", "4c", 0, 0.946, 0.25], ["Se", "8f", 0, 0.3822, 0.5556]], "relaxed_in": "r²SCAN+rVV10", "starting_structure": "a measured one from the Crystallography Open Database"}, "ground_state": {"method": "r²SCAN+rVV10", "program": "our DFT code", "energy_above_hull_meV_per_atom": 0, "magnetic_order_without_4f_moments": "none"}, "run_times": {"this_property": ["Our DFT code, r²SCAN+rVV10 single point with band energies, 6 runs (12 atoms, 48 k-points): from 9 s (bands at 42 k-points) to 24 s (bands at 320 k-points) on 16 vCPUs (AMD EPYC), summing to 1.7 min.", "BoltzTraP2, band interpolation and Boltzmann transport (12 atoms, 6 bands, 662 irreducible k-points): 13 s on 4 vCPUs (AMD EPYC).", "Together these used 29 vCPU-minutes."]}}